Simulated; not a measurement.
{"formula": "AgRuO4", "space_group": "I4_1/a", "property": "surface energy and work function", "of": {"face": "(1 0 1)", "termination": "Ag, with O at 0.08 Å beneath it as cut"}, "method": {"name": "r²SCAN on a slab", "program": "dft", "known_error": "In our r²SCAN tests on four faces of Fe and Ni, work functions were 0.25 to 1.0 eV too low, and Fe's mean surface energy matched measurement; other magnets' are untested."}, "notes": ["The slab was started in the crystal's magnetic order, and no other was tried at the face.", "The surface stress is rough: in our test on one face of a metal, it went from 0.8 to 1.9 N/m with the mesh and the thickness.", "The cut breaks 18.2 Ag–O (2.41 to 2.53 Å) bonds per nm², for the two new faces together.", "The slab is bare and stoichiometric. A learned potential (PET-OMat) chose its cut and starting positions, from which r²SCAN relaxed it. A reconstruction may have been missed, and no other thickness was tried.", "The remaining notes are on the crystal's structure and ground state.", "Without a U, r²SCAN can turn an insulating oxide or halide with moments into a metal.", "r²SCAN can give a metal moments that are too large, or that the real one lacks, and can choose the wrong order."], "caution": "Some of these results are doubtful; see the notes after them.", "structure": {"origin_choice": 2, "cell": {"a": 5.134, "c": 11.762}, "sites": [["Ag", "4a", 0, 0.25, 0.125], ["Ru", "4b", 0, 0.25, 0.625], ["O", "16f", 0.1514, 0.0077, 0.7047]], "relaxed_in": "r²SCAN", "starting_structure": "a calculated one from the Materials Project", "slab": {"atoms": 72, "thickness_A": 14.1, "surface_cell": {"a": 6.92, "b": 10.27, "gamma": 67.9}}}, "values": {"surface_energy_J_per_m2": 0.36, "work_function_eV": 5.34, "tensile_surface_stress_averaged_over_directions_N_per_m": 0.3, "outer_atoms_move_out_from_slab_middle_A": {"Ag": -0.3}}, "ground_state": {"method": "r²SCAN", "program": "dft", "energy_above_hull_meV_per_atom": 15, "magnetic_order": "antiferromagnetic"}, "notes_on_the_results": {"notes": ["The atoms of so soft a crystal can stay where the learned potential left them, with forces under the limit, so the outer atoms' moves are unsure.", "Another cut of this face gives 0.58 J/m².", "The remaining notes are on the crystal's structure and ground state.", "In its magnetic order, a distortion strains the crystal by up to 0.3%, which is averaged out in the structure that is given."]}, "run_times": {"this_property": ["The learned potential PET-OMat, first guess at the structure, which DFT may not use (24 atoms): 13 s on 4 vCPUs (Intel Xeon).", "The learned potential PET-OMat, screening and relaxations of candidate slabs, 4 runs: from 2.9 min (at most 96 atoms, 1 face) to 12 min (at most 96 atoms, 6 faces) on 16 vCPUs, summing to 28 min.", "r²SCAN relaxation in a fixed cell, 5 runs (spin-polarised, cell with vacuum): from 90 s (48 atoms, 25 k-points, 6 steps) to 15 min (72 atoms, 24 k-points, 18 steps) on 16 vCPUs, summing to 38 min.", "r²SCAN single point, 8 runs (spin-polarised): from 88 s (24 atoms, 672 k-points) to 8.2 min (96 atoms, 36 k-points, cell with vacuum) on 16 vCPUs, summing to 32 min.", "Together these used 26 vCPU-hours.", "These runs were for 5 cuts of its faces together."]}}